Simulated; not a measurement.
{"formula": "Y2IrGa", "space_group": "P2_1/m", "property": "orbital make-up of the electronic states", "method": {"name": "r²SCAN, with Löwdin's projections of the states", "program": "our DFT code", "known_error": "In our tests on 61 crystals, our DFT code and VASP agreed within 0.05 eV on a centre and 1 point on a share nine times in ten, but another choice of orbitals often changes a share by 10 to 60% of itself, and typically moves a centre by 0.1 eV, or by 0.3 for an early metal's d and 0.7 for a metal's p."}, "notes": ["Our DFT code projects the states on free atoms' orbitals, made orthogonal by Löwdin's method, and our own script averages over energy, so counts and shares are approximate.", "A shell's centre is the mean energy of the middle 80% of its filled states, over all its element's atoms, and its marks are the means around their 10% and 90% points. Its count includes its share of the bonds, so a formally empty shell has one too.", "Energies are from the Fermi level, and states are counted down to −12 eV, or −17 for Y 4d, Ga 4s and Ga 4p. A shell may have gaps between its marks, so its centre is a mean and needn't be a level. Weight in a distant band can pull a mark far out, and the centre too.", "Densities of states are of both spins, and are converged to about 5%, except beside narrow peaks and in dips. Those at the Fermi level are averaged over about 0.1 eV, so beside a steep edge they take in its tail.", "The rest of the states lies in shells that aren't named, such as most elements' outer s, or in no orbital, as between the atoms. Most metals' empty p shells aren't projected on, so their neighbours' counts and shares take in part of that weight.", "The d shell of Y is wide enough to take in part of the neighbours' states, so its weight in the filled states and at the Fermi level can be too high.", "These states are calculated without spin–orbit coupling, which would split Ir 5d."], "values": {"filled_shells": {"Y 4d": {"electrons_per_atom": 2.0, "centre_eV": -2.08, "lower_mark_eV": -5.1, "upper_mark_eV": -0.2}, "Ir 5d": {"electrons_per_atom": 8.1, "centre_eV": -2.52, "lower_mark_eV": -3.4, "upper_mark_eV": -1.5}, "Ga 4s": {"electrons_per_atom": 1.2, "centre_eV": -6.51, "lower_mark_eV": -7.6, "upper_mark_eV": -2.2}, "Ga 4p": {"electrons_per_atom": 2.3, "centre_eV": -2.21, "lower_mark_eV": -4.2, "upper_mark_eV": -0.2}}, "states_at_the_fermi_level_per_eV_per_atom": 0.82, "mean_states_per_eV_per_atom_in_ranges_from_the_fermi_level": {"−1.5 to 0 eV": 0.61, "−0.3 to 0 eV": 0.91, "0 to 0.3 eV": 0.76, "0 to 1.5 eV": 0.67}, "shares_at_the_fermi_level_percent": {"Y 4d": 47, "Ga 4p": 28, "Ir 5d": 13, "Ga 4s": 2, "the rest": 10}, "states_at_the_fermi_level_per_eV_per_atom_of_its_element": {"Y 4d": 0.78, "Ir 5d": 0.42, "Ga 4s": 0.053, "Ga 4p": 0.92}}, "structure": {"cell": {"a": 5.825, "b": 4.282, "c": 7.729, "beta": 110.79}, "sites": [["Y", "2e", 0.1813, 0.25, 0.4136], ["Y", "2e", 0.7301, 0.25, 0.938], ["Ir", "2e", 0.149, 0.25, 0.7842], ["Ga", "2e", 0.628, 0.25, 0.2895]], "relaxed_in": "r²SCAN", "starting_structure": "a calculated one from the Alexandria database"}, "ground_state": {"method": "r²SCAN", "program": "our DFT code", "energy_above_hull_meV_per_atom": 35, "magnetic_order": "none"}, "notes_on_the_results": {"notes": ["Within 1.5 eV of the Fermi level the density of states, per eV and atom and averaged over about 0.1 eV, is highest (0.91) at −0.20 eV. It stays above half of that from −0.88 to +0.62 eV. Within 1.5 eV of the Fermi level it is lowest (0.30) at −1.20 eV."]}, "run_times": {"this_property": ["Our DFT code, r²SCAN single point with density of states (8 atoms, 280 k-points, 1,620-point k-mesh for the density of states): 31 s on 16 vCPUs (AMD EPYC)."]}}